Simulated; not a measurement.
{"formula": "Sc8IrZn2", "space_group": "C2/m", "property": "magnetic ground state among collinear orders", "method": {"name": "r²SCAN", "program": "dft", "known_error": "On metals with no moment on V to Ni or in an f shell in our tests, it told rightly whether a magnet has a net moment or is an antiferromagnet in 4 of 7, gave moments to 7 of 18 that have no magnetic order, and made weak magnets' moments several times too large. Its competing phases and elements may have used any of our builds. Put on one zero, their energies agreed within 0.13 meV per atom in nine of ten, but about one magnetic run in fifty ended in another state."}, "notes": ["The moments are spins alone, and a site's is that within a sphere whose radius is about 0.4 of its atom's shortest bond.", "A label such as Sc1 counts that element's sites, in the structure's order.", "The values with spin–orbit coupling rest on a further run, with no atom moved and the spins started along c. All the others leave it out.", "The polarisation is averaged over about 0.1 eV."], "caution": "Some of these results are doubtful; see the notes after them.", "values": {"magnetic_order": "ferromagnetic", "kind_of_order_is_decided_in_this_method": false, "net_moment_μB_per_formula_unit": 1.51, "magnetisation_T": 0.076, "site_moments_μB": {"Sc1": 0.21, "Sc3": 0.11, "Sc4": 0.1}, "spin_polarisation_at_fermi_level_percent": 9, "with_spin_orbit": {"sizes_of_spin_moments_μB": {"Sc": {"from": 0.03, "to": 0.21}}, "net_spin_moment_μB_per_formula_unit": 1.52}, "without_it_on_the_same_k_points": {"sizes_of_spin_moments_μB": {"Sc": {"from": 0.03, "to": 0.21}}, "net_spin_moment_μB_per_formula_unit": 1.5}, "list_of_orders": [{"order": "parallel spins", "energy_meV_per_magnetic_atom": 0}, {"order": "spins opposed in none of the Sc1–Sc1 pairs at 4.81 Å, none at 5.34 Å, all at 5.43 Å and none at 7.19 Å", "energy_meV_per_magnetic_atom": 0.2}, {"order": "spins opposed in none of the Sc1–Sc1 pairs at 4.81 Å, all at 5.34 Å, all at 5.43 Å and all at 7.19 Å", "energy_meV_per_magnetic_atom": 3.5}, {"order": "spins opposed in none of the Sc1–Sc1 pairs at 4.81 Å, all at 5.34 Å, none at 5.43 Å and all at 7.19 Å", "energy_meV_per_magnetic_atom": 5.7}]}, "structure": {"cell": {"a": 16.078, "b": 4.808, "c": 6.357, "beta": 110.28}, "sites": [["Sc", "4i", 0.0919, 0, 0.44], ["Sc", "4i", 0.1624, 0, 0.9671], ["Sc", "4i", 0.3044, 0, 0.7002], ["Sc", "4i", 0.4771, 0, 0.215], ["Ir", "2a", 0, 0, 0], ["Zn", "4i", 0.3213, 0, 0.2973]], "relaxed_in": "r²SCAN", "starting_structure": "a calculated one from the Alexandria database"}, "ground_state": {"method": "r²SCAN", "program": "dft", "energy_above_hull_meV_per_atom": 39}, "notes_on_the_results": {"notes": ["By their coarse meshes of k-points, the list's energies can be several meV off.", "The magnetic order is undecided, since the lowest states are too close to rank with confidence. One of them has opposed spins and no net moment, and the values are for another. DFT often gives a metal weak moments that the real one lacks, so this one's may not be real.", "This is the lowest state found from 14 collinear starts. The list's distances and energies, per magnetic atom, are from rougher runs with fewer k-points, on the structure relaxed from parallel spins. With the full k-points, and relaxed only where that promised a gain, the best other state lies 0.6 meV per magnetic atom higher. The list leaves out further states, from +6.6 up. The atoms that count as magnetic here are half of the Sc."]}}